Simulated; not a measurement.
{"formula": "LiBiNpS4", "space_group": "Imma", "property": "effective masses", "method": {"name": "r²SCAN+rVV10 without spin–orbit coupling or phonons, as the bare bands' conductivity masses, averaged over each edge's carriers at 300 K", "program": "The DFT code and BoltzTraP2 26.3.1", "known_error": "We have no test on magnets or on bands as narrow as its electrons', whose masses depend strongly on the functional, and whose real carriers often hop as small polarons."}, "notes": ["A carrier's mass is the harmonic mean over directions.", "The distance to the next band is the least at one k-point, among the states within 0.1 eV of the edge.", "The masses are averaged over magnetic domains.", "The moments are held in their order, which a real crystal may have lost at 300 K. Another order, even of nearly the same energy, can halve or double a heavy mass.", "In reality an actinide's 5f bands are much changed by spin–orbit coupling and by correlation, which are left out, so the figures for any edge that is made of them are only a rough guide.", "The remaining notes are on the crystal's structure and ground state.", "A partly filled 5f shell has several states in r²SCAN, and a calculation can end in one that is up to 0.1 eV per atom above the lowest, with another gap and another ranking of the magnetic orders.", "The ground state's moments on neptunium are the spins alone, without the orbital moments that spin–orbit coupling brings. The real moments on neptunium, and their order, may be quite different, or they may vanish.", "r²SCAN puts the filled 5f levels of neptunium too high and the empty ones too low, so the real gap may be much wider than r²SCAN's.", "r²SCAN+rVV10 can choose the wrong magnetic order, or give one to a crystal that really has none."], "caution": "Some of these results are doubtful; see the notes after them.", "values": {"electron_mass_mₑ": 9.7, "electron_masses_by_direction_mₑ": {"along b": 5.4, "along c": 12, "along a": 24}, "electron_density_of_states_mass_mₑ": 8.9, "effective_density_of_conduction_states_at_300_K_per_cm3": 6.6e+20, "distance_to_the_next_conduction_band_of_its_spin_eV": 0.0, "hole_mass_mₑ": 0.78, "hole_masses_by_direction_mₑ": {"along c": 0.6, "along b": 0.68, "along a": 1.4}, "hole_density_of_states_mass_mₑ": 0.8, "effective_density_of_valence_states_at_300_K_per_cm3": 1.8e+19, "distance_to_the_next_valence_band_of_its_spin_eV": 0.36}, "structure": {"cell": {"a": 7.908, "b": 8.015, "c": 11.289}, "sites": [["Li", "4e", 0, 0.25, 0.6274], ["Bi", "4c", 0.25, 0.25, 0.25], ["Np", "4a", 0, 0, 0], ["S", "8h", 0, 0.0019, 0.2367], ["S", "8i", 0.2328, 0.25, 0.0015]], "relaxed_in": "r²SCAN+rVV10", "starting_structure": "a calculated one from the Alexandria database"}, "ground_state": {"method": "r²SCAN+rVV10", "program": "dft", "energy_above_hull_meV_per_atom": 21, "magnetic_order": "antiferromagnetic"}, "notes_on_the_results": {"notes": ["The gap of these bands, 0.78 eV, is well under HSE06's, 1.75, so their edges may be other states than the real ones, or have other shapes.", "The magnetic cell is twice as large as the crystal's primitive cell. That folds the bands, so the next band can be the same one, brought from another wavevector."]}, "run_times": {"this_property": ["r²SCAN+rVV10 single point with band energies, 7 runs (28 atoms, 64 k-points, spin-polarised): from 4.2 min (bands at 1 k-point) to 13 min (bands at 320 k-points) on 16 vCPUs, summing to 66 min.", "BoltzTraP2, band interpolation and Boltzmann transport (28 atoms, 16 bands, 458 irreducible k-points): 16 s on 4 vCPUs (AMD EPYC).", "Together these used 18 vCPU-hours."]}}